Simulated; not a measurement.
{"property": "migration barrier, by several methods", "host": "InGaZnO4", "host_structure": "ordered crystalline", "defect": "interstitial As", "charge": 3, "unpaired_electrons": 0, "definition": "The highest point of the lowest path that was found on which the guest can travel without end in at least one direction, counted from the defect's lowest form (a form is a relaxed local minimum), at a fixed charge and spin. As for diffusion in equilibrium, the path needn't pass through that form, though a guest that starts there has to get out of it first. The guest may take a host atom's site while that atom stays beside it (within 3.3 Å for the lowest form, unless the path has a lower one, and about 4.6 Å on the way, or 0.3 Å more in the larger cell). It leaves out the energy to form the defect, and any trapping at others. That path is r²SCAN's, for travel along [0 1 0]. A rough first look in r²SCAN tried the charges +5, +3, +1 and −1. This one was taken as the lowest of those over part of the gap. It needn't be the stable one at a given Fermi level.", "in_every_method": "The structures are r²SCAN's, in fixed supercells on the host's r²SCAN lattice, and the other methods' values are at those. A method shares the doubts of those that it builds on. There is no zero-point, thermal or spin–orbit term, and the two functionals have no added dispersion term. The values are for supercells with no spin polarisation, and a state with opposite moments on two parts of the defect can be lower. A charged cell has a uniform background, and no correction, which would nearly cancel in a barrier.", "check_against_measurements": "The only measured barriers of interstitials in oxides were of H, Li and He in TiO₂, SnO₂ and In₂O₃. The methods agreed far better with each other than with those. The search can miss a lower form or path, which no later method would mend, and a measured barrier can include trapping or be along a harder direction.", "methods": [{"method": "r²SCAN", "program": "dft", "how": "Plane-wave PAW DFT, on the host's r²SCAN lattice, with the supercell fixed and all atoms free. Forms were relaxed from many starts and joined by climbing-image elastic bands, in r²SCAN at 420 eV, in 84 sites with one mean-value k-point. The search then went on from its low forms and hops in 252 sites with one mean-value k-point. In all it took 267 relaxations and 229 bands in r²SCAN. r²SCAN's barrier is from single points on the deciding structures, at 520 eV with 2×2×2 k-points. Those runs were made earlier, and aren't among the times below.", "known_error": "It missed 5 measured barriers in oxides by 0.42 eV on average (at worst 1.16 too low).", "barrier_eV": 1.5}, {"method": "HSE06", "program": "dft", "how": "r²SCAN's value, plus the change from r²SCAN to HSE06 in self-consistent single points, in 84 sites at 520 eV with one mean-value k-point.", "known_error": "It missed 5 measured barriers in oxides by 0.44 eV on average (at worst 1.17 too low).", "barrier_eV": 1.46}, {"method": "RPA+ on r²SCAN's orbitals", "program": "dft", "how": "r²SCAN's value, plus the change from r²SCAN to exact exchange with random-phase correlation and a local short-range correction, evaluated once on r²SCAN's orbitals. That is for the whole cell of 84 sites at 500 eV, without the cores' correlation, at the one k-point (½, ½, 0).", "known_error": "It missed 5 measured barriers in oxides by 0.47 eV on average (at worst 1.16 too low). Another k-point moved its change by up to 0.24 eV in a test with a small gap, and by 0.03 or less in four others.", "barrier_eV": 1.43, "each_run_with_its_scf": ["24.4 minutes on 32 vCPUs, with 23 GiB", "23.5 minutes on 32 vCPUs, with 24 GiB"]}, {"method": "RPA+ on HSE06's orbitals", "program": "dft", "how": "HSE06's value, plus the change from HSE06 to exact exchange with random-phase correlation and a local short-range correction, evaluated once on HSE06's orbitals. That is for the whole cell of 84 sites at 500 eV, without the cores' correlation, at the one k-point (½, ½, 0).", "known_error": "It missed 5 measured barriers in oxides by 0.47 eV on average (at worst 1.16 too low). Other k-points moved its change by up to 0.05 eV in five hops in Si and Ge.", "barrier_eV": 1.44, "each_run_with_its_scf": ["31.3 minutes on 32 vCPUs, with 34 GiB", "27.8 minutes on 32 vCPUs, with 34 GiB"]}, {"method": "CCSD(T) embedded in RPA+", "program": "dft", "how": "The value in RPA+ on HSE06's orbitals, plus the change when coupled cluster with singles, doubles and perturbative triples replaces it for 80 electrons on and around 1 As, 6 O, 1 Ga and 1 In, in the same cell and at the same k-point. It keeps about 8 to 11 virtual natural orbitals for each occupied one, with an MP2 correction for more. The rest of the crystal stays in RPA+.", "known_error": "It missed 5 measured barriers in oxides by 0.46 eV on average (at worst 1.13 too low). A larger region or more virtual orbitals moved it by up to 0.03 eV in five simple closed-shell hops.", "barrier_eV": 1.49, "each_run_with_its_scf_and_rpa": ["82.2 minutes on 60 vCPUs, with 47 GiB", "128.5 minutes on 60 vCPUs, with 47 GiB"]}], "warnings_in_those_runs": {"correlation_precision": "With these settings, the correlated method runs partly below double precision."}, "structures": {"about": "r²SCAN's places in the smaller cell, in Å, of the atoms near the change, at the minimum and then at the saddle, where like atoms are paired by nearness. The saddle needn't lie beside the minimum, so the arrows needn't show a single hop, and an atom's periodic image may be nearer to the guest than the place that is shown. A star marks CCSD(T)'s region.", "unit_cell_ang": [[5.758, 0.0, 0.0], [0.0, 3.296, 0.0], [-2.003, 0.0, 8.598]], "supercell_ang": [[3.755, 0.0, 8.598], [-5.758, 9.887, 0.0], [-5.758, -9.887, 0.0]], "atoms": ["As* 0.00 0.00 0.00 → -0.39 1.23 -0.01", "O* -1.90 3.28 -0.03 → -1.46 2.69 0.16", "O* -0.10 0.00 1.77 → -0.13 0.14 2.15", "O* 0.98 1.60 0.01 → 1.15 2.15 -0.08", "O* 0.98 -1.60 0.01 → 0.92 -1.56 -0.29", "Ga* -1.94 3.31 1.92 → -1.86 3.22 2.09", "O* -1.99 0.00 0.08 → -2.28 -0.02 0.09", "O* -1.09 1.81 -2.32 → -0.84 1.53 -1.95", "In* -2.89 1.70 -1.11 → -3.02 1.59 -1.14", "In -0.03 3.33 -1.19 → 0.17 3.49 -1.67", "In -2.89 4.96 -1.18 → -2.98 5.09 -1.30", "In -0.05 0.00 -2.42 → 0.14 -0.42 -2.01", "Zn 1.01 1.83 2.00 → 1.09 1.72 2.17", "O -2.87 1.67 2.13 → -2.90 1.65 2.23", "O -0.10 3.37 2.24 → 0.01 3.31 2.38", "O -2.86 4.94 2.06 → -2.78 4.82 1.90", "O -1.01 4.97 -2.17 → -1.09 5.04 -2.17", "Zn 1.01 -1.83 2.00 → 0.85 -1.58 1.73", "Ga -2.07 0.00 2.05 → -2.07 -0.05 2.03", "O -3.84 3.28 -2.30 → -3.73 3.27 -2.21", "O -1.09 -1.81 -2.32 → -1.18 -1.92 -2.29", "O 2.06 0.00 -2.41 → 2.13 0.05 -2.38"]}, "run_times": ["r²SCAN single point, in the DFT code, 2 runs (85 atoms): 10 to 11 s each on 16 vCPUs (AMD EPYC).", "HSE06 single point, in the DFT code, 2 runs (85 atoms): 52 to 53 s each on 16 vCPUs (AMD EPYC).", "RPA+ single point on r²SCAN's orbitals, in the DFT code, 2 runs (85 atoms): 1,412 to 1,468 s each on 32 vCPUs (AMD EPYC).", "RPA+ single point on HSE06's orbitals, in the DFT code, 2 runs (85 atoms): 1,671 to 1,880 s each on 32 vCPUs (AMD EPYC).", "CCSD(T) within RPA+ single point on HSE06's orbitals, in the DFT code, 2 runs (85 atoms): 4,935 to 7,709 s each on 60 vCPUs (AMD EPYC, Intel Xeon)."]}